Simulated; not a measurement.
{"formula": "Sr2NiPd3As4", "space_group": "P-4m2", "property": "electric field gradients and quadrupole couplings", "method": {"name": "r²SCAN", "program": "our DFT code", "known_error": "In our tests on 74 crystals, 83 quadrupole couplings of various elements lay typically 10% from the measured ones, and within 25% four times in five, though small ones can be far off."}, "notes": ["The gradients are for atoms at rest. Vzz is the tensor's principal value of largest size. A coupling is the size of eQVzz/h, for the isotope's tabulated quadrupole moment Q (Stone, IAEA, INDC(NDS)-0833, 2021). A site's number counts its element's sites in the structure's order.", "The gradient at Ni is less sure than the known error says. In our repeats of gradients over 0.3 × 10²¹ V/m² that passed our other checks, our DFT code's and VASP's sizes differed by over a quarter at 17 of 48 sites of Ni and 12 of 44 of Ir, against 4% of all others."], "caution": "Some of these results are doubtful; see the notes after them.", "values": {"sites": {"Sr": {"Vzz_1e21_V_per_m2": 0.57, "asymmetry": 0.4, "isotope": "87Sr", "quadrupole_coupling_size_MHz": 4.2, "highest_NQR_line_MHz": 0.692}, "Ni": {"Vzz_1e21_V_per_m2": -0.85, "asymmetry": 0.0, "isotope": "61Ni", "quadrupole_coupling_size_MHz": 3.31, "highest_NQR_line_MHz": 1.66}, "Pd1": {"Vzz_1e21_V_per_m2": null}, "Pd2": {"Vzz_1e21_V_per_m2": null}, "As1": {"Vzz_1e21_V_per_m2": -12.9, "asymmetry": 0.0, "Vzz_axis": "along c", "isotope": "75As", "quadrupole_coupling_size_MHz": 97.1, "highest_NQR_line_MHz": 48.6}, "As2": {"Vzz_1e21_V_per_m2": -13.6, "asymmetry": 0.0, "Vzz_axis": "along c", "isotope": "75As", "quadrupole_coupling_size_MHz": 102, "highest_NQR_line_MHz": 51.2}, "As3": {"Vzz_1e21_V_per_m2": -2.77, "asymmetry": 1.0, "isotope": "75As", "quadrupole_coupling_size_MHz": 20.8, "highest_NQR_line_MHz": 12.0}}}, "structure": {"cell": {"a": 4.41, "c": 10.002}, "sites": [["Sr", "2g", 0, 0.5, 0.2482], ["Ni", "1a", 0, 0, 0], ["Pd", "1b", 0.5, 0.5, 0], ["Pd", "2g", 0, 0.5, 0.6253], ["As", "1c", 0.5, 0.5, 0.5], ["As", "1d", 0, 0, 0.5], ["As", "2g", 0, 0.5, 0.8792]], "relaxed_in": "r²SCAN", "starting_structure": "a calculated one from the Alexandria database"}, "ground_state": {"method": "r²SCAN", "program": "our DFT code", "energy_above_hull_meV_per_atom": 51, "magnetic_order": "none"}, "notes_on_the_results": {"notes": ["In 10²¹ V/m², Vzz comes out as +2.2 (asymmetry 0.00) at Pd1 and −1.53 (asymmetry 0.05) at Pd2. That isn't given as a value, since it's what is left of large parts that cancel, on which our codes have disagreed.", "By Löwdin's projections, As1's p orbital along the axis of Vzz holds 1.31 electrons, and the two across it 1.10 each on average; As2's p orbital along the axis of Vzz holds 1.32 electrons, and the two across it 1.09 each on average; As3's p orbital along the axis of Vzz holds 1.30 electrons, and the two across it 1.24 each on average. These counts move charge from anions to cations, so they compare only between sites with like neighbours, and to about 0.03 electron. In our tests such counts followed large changes of a gradient, but not always those of about 10%.", "At Sr and Ni, a coarser mesh of k-points may change the gradient by up to a quarter, or by 0.04 × 10²¹ V/m² where it is small.", "Where the asymmetry is near 1, Vzz's sign and axis say little."]}, "run_times": {"this_property": ["Our DFT code, r²SCAN single point with electric field gradients (10 atoms, 2,028 k-points): 34 s on 16 vCPUs (AMD EPYC).", "Our DFT code, r²SCAN single point with electric field gradients (10 atoms, 968 k-points): 75 s on 4 vCPUs (AMD EPYC).", "Our DFT code, r²SCAN single point (10 atoms, 486 k-points): 56 s on 4 vCPUs (AMD EPYC).", "Together these used 18 vCPU-minutes."]}}